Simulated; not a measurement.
{"formula": "YBiO4", "space_group": "C2/c", "property": "surface energy and band edges", "of": {"face": "(1 1 0)", "termination": "O, with Y at 0.14 Å beneath it as cut"}, "method": {"name": "r²SCAN on a slab, with HSE06 for the band edges that are marked so", "program": "dft", "known_error": "In our tests on ten faces, ionisation energies were on average 0.4 eV off in HSE06 and 0.8 in r²SCAN, and up to 1.1 and 1.7 too low (MgO), and seven faces' affinities 0.3 and 0.4 eV off on average, and up to 0.9 and 1.2; the surface energy is untested."}, "notes": ["The cut breaks 18.5 Y–O (2.28 to 2.54 Å) bonds per nm², for the two new faces together.", "The slab is bare and stoichiometric. A learned potential (PET-OMat) chose its cut and starting positions, from which r²SCAN relaxed it, with its middle held. A reconstruction may have been missed.", "The remaining notes are on the crystal's structure and ground state.", "The gap in r²SCAN is typically 20 to 30% too narrow, by our tests."], "caution": "Some of these results are doubtful; see the notes after them.", "structure": {"cell": {"a": 7.217, "b": 11.112, "c": 5.237, "beta": 131.08}, "sites": [["Y", "4e", 0, 0.1353, 0.25], ["Bi", "4e", 0, 0.6034, 0.25], ["O", "8f", 0.1755, 0.2822, 0.6691], ["O", "8f", 0.2466, 0.4721, 0.2342]], "relaxed_in": "r²SCAN", "starting_structure": "a calculated one from the Open Quantum Materials Database", "slab": {"atoms": 60, "thickness_A": 24.4, "surface_cell": {"a": 5.24, "b": 6.63, "gamma": 69.0}}}, "values": {"surface_energy_J_per_m2": 1.19, "ionisation_energy_eV": 5.8, "electron_affinity_eV": 4.57, "ionisation_energy_hse06_eV": 6.56, "electron_affinity_hse06_eV": 4.33, "gap_at_face_eV": 1.23, "tensile_surface_stress_averaged_over_directions_N_per_m": 0.7, "outer_atoms_move_out_from_slab_middle_A": {"O": 0.12}}, "ground_state": {"method": "r²SCAN", "program": "dft", "energy_above_hull_meV_per_atom": 0, "magnetic_order": "none"}, "notes_on_the_results": {"notes": ["The values leave out spin–orbit coupling, which takes the crystal's gap from 1.23 to 1.26 eV, and can move both band edges.", "Another cut of this face, which the learned potential puts about as low or lower, wasn't calculated to the end or failed a check."]}, "run_times": {"this_property": ["The learned potential PET-OMat, first guess at the structure, which DFT may not use (12 atoms): 9 s on 4 vCPUs (AMD EPYC).", "The learned potential PET-OMat, screening and relaxations of candidate slabs, 3 runs (at most 128 atoms): from 44 s (1 face) to 7.0 min (13 faces) on 16 vCPUs (AMD EPYC), summing to 9.3 min.", "r²SCAN relaxation in a fixed cell, 6 runs (cell with vacuum): from 11 s (24 atoms, 12 k-points, 7 steps) to 40 s (72 atoms, 9 k-points, 10 steps) on 16 vCPUs, summing to 2.5 min.", "r²SCAN single point, 9 runs: from 11 s (48 atoms, 9 k-points, cell with vacuum) to 3.5 min (60 atoms, 99 k-points, cell with vacuum) on 16 vCPUs (AMD EPYC), summing to 6.8 min.", "r²SCAN single point, 7 runs: from 10 s (12 atoms, 72 k-points) to 24 s (24 atoms, 16 k-points, cell with vacuum) on 4 vCPUs (AMD EPYC), summing to 1.8 min.", "r²SCAN single point with band energies, 3 runs (cell with vacuum): from 27 s (36 atoms, 16 k-points, bands at 38 k-points) to 52 s (72 atoms, 20 k-points, bands at 20 k-points) on 16 vCPUs (AMD EPYC), summing to 2.1 min.", "r²SCAN single point with band energies, 2 runs (12 atoms, bands at 1 k-point): 7 s (45 k-points) and 9 s (112 k-points) on 4 vCPUs (AMD EPYC).", "HSE06 single point (12 atoms, 112 k-points): 20 s on 16 vCPUs (AMD EPYC).", "HSE06 single point, 3 runs (cell with vacuum): from 97 s (24 atoms, 9 k-points) to 37 min (48 atoms, 9 k-points) on 16 vCPUs (AMD EPYC), summing to 42 min.", "Together these used 17 vCPU-hours.", "These runs were for 4 cuts of its faces together."]}}